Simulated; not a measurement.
{"formula": "HfTiRu", "space_group": "Amm2", "property": "electric field gradients and quadrupole couplings", "method": {"name": "r²SCAN", "program": "dft", "known_error": "In our tests on 74 crystals, 83 quadrupole couplings of various elements lay typically 10% from the measured ones, and within 25% four times in five, though small ones can be far off."}, "notes": ["The gradients are for atoms at rest. Vzz is the tensor's principal value of largest size. A coupling is the size of eQVzz/h, for the isotope's tabulated quadrupole moment Q (Stone, IAEA, INDC(NDS)-0833, 2021). A site's number counts its element's sites in the structure's order.", "Spin–orbit coupling is left out, which can move the gradients at and beside Hf. In our tests it moved some heavy elements' by next to nothing, and Bi's in Bi₂Se₃ by over half."], "caution": "Some of these results are doubtful; see the notes after them.", "structure": {"cell": {"a": 4.597, "b": 3.194, "c": 13.773}, "sites": [["Hf", "2a", 0, 0, 0], ["Hf", "2b", 0.5, 0, 0.1607], ["Ti", "2a", 0, 0, 0.3184], ["Ti", "2b", 0.5, 0, 0.4673], ["Ru", "2a", 0, 0, 0.6632], ["Ru", "2b", 0.5, 0, 0.8221]], "relaxed_in": "r²SCAN", "starting_structure": "a calculated one from the Alexandria database"}, "values": {"sites": {"Hf1": {"Vzz_1e21_V_per_m2": 19.9, "asymmetry": 0.05, "isotope": "177Hf", "quadrupole_coupling_size_MHz": 1624, "highest_NQR_line_MHz": 348}, "Hf2": {"Vzz_1e21_V_per_m2": -9.36, "asymmetry": 0.57, "isotope": "177Hf", "quadrupole_coupling_size_MHz": 763, "highest_NQR_line_MHz": 158}, "Ti1": {"Vzz_1e21_V_per_m2": 1.4, "asymmetry": 0.04, "Vzz_axis": "along b", "isotope": "49Ti", "quadrupole_coupling_size_MHz": 8.39, "highest_NQR_line_MHz": 1.8}, "Ti2": {"Vzz_1e21_V_per_m2": 2.99, "asymmetry": 0.22, "Vzz_axis": "along a", "isotope": "49Ti", "quadrupole_coupling_size_MHz": 17.9, "highest_NQR_line_MHz": 3.81}, "Ru1": {"Vzz_1e21_V_per_m2": -0.88, "asymmetry": 1.0, "isotope": "101Ru", "quadrupole_coupling_size_MHz": 9.77, "highest_NQR_line_MHz": 2.58}, "Ru2": {"Vzz_1e21_V_per_m2": -4.98, "asymmetry": 0.03, "isotope": "101Ru", "quadrupole_coupling_size_MHz": 55.4, "highest_NQR_line_MHz": 16.6}}}, "ground_state": {"method": "r²SCAN", "program": "dft", "energy_above_hull_meV_per_atom": 48, "magnetic_order": "none"}, "notes_on_the_results": {"notes": ["At Hf1, Hf2, Ru1 and Ru2, a coarser mesh of k-points may change the gradient by up to a quarter, or by 0.04 × 10²¹ V/m² where it is small.", "Where the asymmetry is near 1, Vzz's sign and axis say little."]}, "run_times": {"this_property": ["r²SCAN single point with electric field gradients (6 atoms, 4,200 k-points): 45 s on 16 vCPUs (AMD EPYC).", "r²SCAN single point with electric field gradients (6 atoms, 1,920 k-points): 67 s on 4 vCPUs (AMD EPYC).", "Together these used 16 vCPU-minutes."]}}